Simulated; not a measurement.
{"series": "Al(CH3)2* + MoCl4* → Al(CH3)2Cl* + MoCl3*, on the clean faces of conductors", "what_changes": "the face", "about": "These values are gathered from the members' own records, and the series may have further members that aren't given here. A pair of members is compared in the methods that have both. The methods disagree on it if two put it in opposite orders, each by more than any stated margin, and it's otherwise too close to tell if one is within that margin. Signs are counted likewise. A percentage is null where the mean size is within the margin. Agreement between methods doesn't show that they're right.", "quantities": [{"quantity": "the reaction's energy, in eV", "methods_and_checks": ["Plane-wave PAW DFT. rev-vdW-DF2 made the structures and vibrations, from starts that learned potentials proposed, and r²SCAN+rVV10, optB88-vdW and RPBE are single points on those structures. optB88-vdW is close kin to rev-vdW-DF2, so their agreement shows little, and RPBE has no dispersion, so it binds large fragments too weakly. A star marks what is adsorbed. Each fragment is alone in its cell on a clean face, where a film that grows is crowded and rough. Energies are electronic, with no zero-point energy unless they say so. Against 9 binding energies of H, O and small molecules on Ru, Rh and Ir, derived from measurements, the mean absolute error was 0.33 eV (29% of the mean size) in rev-vdW-DF2, 0.49 (43%) in r²SCAN+rVV10, 0.33 (29%) in optB88-vdW and 0.29 (25%) in RPBE. In rev-vdW-DF2, all of them were too strong. RPBE's error is mostly that of NH₃ and two alkanes, which it binds too weakly or not at all. In rev-vdW-DF2, 7 differences between them of over 0.2 eV (0.61 on average) were 25% off, and 100% had the right sign. So rev-vdW-DF2 missed our pass mark (0.2 eV and 25%, with differences under 50% off and 85% right in sign). Trends between faces are barely tested. No measured case had a halogen, a precursor or a large ligand, or was on Mo or a compound. In all 26 whole reactions that were checked against tabulated enthalpies (of metal halides, carbonyls and RuO₄), all four methods put the way from the gaseous precursor to the film too far uphill, by a mean 1.6 to 1.9 eV a molecule (47% to 57% of the mean size). Their spread doesn't show this error, and how it's shared among the steps is unknown."], "members": [{"member": "Mo(110)", "rev-vdW-DF2": 0.66, "r²SCAN+rVV10": 0.66, "optB88-vdW": 0.64, "RPBE": 0.54}, {"member": "Mo(111)", "rev-vdW-DF2": -2.04, "r²SCAN+rVV10": -2.16, "optB88-vdW": -1.94, "RPBE": -2.23}], "agreement": {"margin": 0.05, "all methods but RPBE": {"on_each_member's_sign": {"agree": 2, "disagree": 0}, "on_each_pair's_order": {"agree": 1, "disagree": 0}}, "all methods": {"on_each_member's_sign": {"agree": 2, "disagree": 0}, "on_each_pair's_order": {"agree": 1, "disagree": 0}}, "r²SCAN+rVV10 against rev-vdW-DF2": {"on_each_member's_sign": {"agree": 2, "disagree": 0}, "on_each_pair's_order": {"agree": 1, "disagree": 0}, "mean_difference": -0.06, "mean_absolute_difference_as_percent_of_the_mean_size": 4.4, "mean_absolute_difference_in_changes_between_members_as_percent_of_their_mean_size": 4.4}, "optB88-vdW against rev-vdW-DF2": {"on_each_member's_sign": {"agree": 2, "disagree": 0}, "on_each_pair's_order": {"agree": 1, "disagree": 0}, "mean_difference": 0.04, "mean_absolute_difference_as_percent_of_the_mean_size": 4.4, "mean_absolute_difference_in_changes_between_members_as_percent_of_their_mean_size": 4.4}, "RPBE against rev-vdW-DF2": {"on_each_member's_sign": {"agree": 2, "disagree": 0}, "on_each_pair's_order": {"agree": 1, "disagree": 0}, "mean_difference": -0.155, "mean_absolute_difference_as_percent_of_the_mean_size": 11.5, "mean_absolute_difference_in_changes_between_members_as_percent_of_their_mean_size": 2.6}}}]}